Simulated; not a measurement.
{"material": "amorphous GaNdO₃ on InGaAs₂", "family": "amorphous insulators on silicon, germanium and other cubic channels", "design": {"channel": "InGaAs2", "host": "Ga", "guest": "Nd", "share": 0.5, "nitrogen": 0}, "what": "one cell of amorphous GaNdO₃", "formula": "Ga21Nd21O63", "method": "Quenched from the melt with the learned potential PET-MAD, which also gave the vibrations, and relaxed with its cell in r²SCAN (our DFT code). The gap with vibrations is from one snapshot, so its difference from the gap at rest is noisy. A gap is at Γ. It passes over one filled level for every 20 anions, and up to as many empty ones that are spread over fewer than ten atoms. The optical permittivity is from r²SCAN in VASP.", "check_against_measurements": {"summary": "This method failed its check, against internal photoemission from one group on 12 channels and photoemission from seven groups on silicon. Between channels, a change in the insulator's conduction edge over the channel's valence edge was 0.68 eV off (root mean square), where 0.5 was allowed and predicting no change gives 0.70. A change of insulator was 0.69 eV off for electrons, against 0.64, and 0.87 for holes, against 0.92. Without silica, both were about twice as far off as predicting no change. Against internal photoemission, the conduction edges of insulators other than silica lay 0.5 eV too low on silicon, on average, and 0.5 eV too high on germanium. Barriers for holes were 0.7 eV too high on average, and Al₂O₃'s and HfO₂'s on silicon 0.9 to 2.3 eV too high. Nine of the alloy channels weren't compared, SiGe among them. The channel's gap, which the barrier for electrons subtracts, is unchecked, as are the density, the permittivity and the bonds.", "properties": {}}, "known_limit": "Where our DFT code holds a lanthanide's 4f shell in the core, it uses pslibrary's PAW files with an added f projector. That projector was set by agreement with VASP, so a repeat in VASP isn't wholly independent.", "caveats": ["The learned potential treated Nd as La. DFT has Nd with its 4f shell in the core, so the edges leave out any 4f levels.", "By our own rule, a cell is partly crystallised if its cations' strongest Bragg peak is over half a perfect crystal's. Glassy ones have 0.15 to 0.4 of it, and some lie between.", "The hybrid's gaps of these glasses can miss those of real films by about 2 eV either way. Silica's is 9.9 eV against a measured 8.9 (Afanas'ev and Stesmans, 2000)."], "quench_ps": 13.8, "partly_crystallised": false, "density_g_cm3": 5.788, "optical_permittivity_zz": 3.638, "gap_ev": {"r2scan": 3.573, "hse06": 4.619, "dielectric_dependent_pbe0": 5.587, "dielectric_dependent_pbe0_with_vibrations": 5.304}, "cations": {"Ga": {"anions_around": 4.048, "median_bond_angstrom": 1.85}, "Nd": {"anions_around": 6.619, "median_bond_angstrom": 2.426}}, "largest_force_left_ev_angstrom": 0.021, "structure_from_learned_potential": {"lattice_angstrom": [[11.856, 0.0, 0.0], [0.0, 11.856, 0.0], [0.0, 0.0, 11.856]], "sites_fractional": [["O", 0.499, 0.0799, 0.0777], ["Ga", 0.4871, 0.9553, 0.9763], ["Nd", 0.7553, 0.4193, 0.4152], ["Nd", 0.9889, 0.669, 0.143], ["Ga", 0.9899, 0.0585, 0.1315], ["Ga", 0.7435, 0.4119, 0.72], ["O", 0.1253, 0.0149, 0.8503], ["O", 0.4865, 0.8744, 0.5481], ["O", 0.1254, 0.9945, 0.1515], ["O", 0.3431, 0.9823, 0.9345], ["O", 0.1624, 0.7504, 0.1855], ["O", 0.1752, 0.7107, 0.4467], ["Nd", 0.5478, 0.6821, 0.5071], ["Nd", 0.4603, 0.4472, 0.7859], ["O", 0.7629, 0.701, 0.4592], ["Nd", 0.2374, 0.1308, 0.5338], ["Ga", 0.7974, 0.6702, 0.6135], ["Nd", 0.6755, 0.6269, 0.1916], ["Ga", 0.9577, 0.4443, 0.2571], ["Ga", 0.9727, 0.2011, 0.3431], ["O", 0.3281, 0.0354, 0.6851], ["O", 0.5747, 0.0824, 0.653], ["O", 0.633, 0.9496, 0.9196], ["O", 0.9846, 0.1985, 0.055], ["O", 0.6038, 0.3495, 0.6718], ["Ga", 0.8897, 0.834, 0.9653], ["Nd", 0.6491, 0.7427, 0.8624], ["O", 0.5173, 0.0218, 0.33], ["O", 0.3706, 0.4622, 0.9707], ["Nd", 0.7044, 0.0827, 0.3767], ["O", 0.98, 0.4424, 0.0972], ["O", 0.5352, 0.8367, 0.079], ["Nd", 0.2628, 0.6087, 0.3039], ["O", 0.7091, 0.4531, 0.1054], ["O", 0.795, 0.1534, 0.9109], ["Nd", 0.2482, 0.6095, 0.6185], ["O", 0.0809, 0.5278, 0.597], ["Ga", 0.4313, 0.9184, 0.4104], ["Nd", 0.041, 0.864, 0.7218], ["O", 0.2904, 0.4096, 0.3123], ["O", 0.4534, 0.7767, 0.3437], ["O", 0.7141, 0.1366, 0.1944], ["O", 0.5654, 0.6037, 0.9915], ["Nd", 0.9967, 0.3605, 0.6021], ["Ga", 0.2083, 0.3174, 0.7892], ["O", 0.8274, 0.8515, 0.8261], ["O", 0.1282, 0.2205, 0.3599], ["O", 0.7149, 0.8751, 0.2873], ["O", 0.9509, 0.4284, 0.4248], ["Ga", 0.9367, 0.0417, 0.5448], ["Nd", 0.9822, 0.1682, 0.8444], ["O", 0.4064, 0.2503, 0.5455], ["O", 0.3923, 0.5571, 0.4833], ["O", 0.3682, 0.2008, 0.2396], ["Nd", 0.198, 0.8694, 0.0218], ["Ga", 0.466, 0.9658, 0.6705], ["O", 0.2814, 0.4322, 0.7225], ["Ga", 0.5532, 0.2247, 0.5902], ["Nd", 0.1322, 0.8998, 0.3319], ["O", 0.0893, 0.3381, 0.8876], ["O", 0.9192, 0.04, 0.7008], ["O", 0.4311, 0.6338, 0.7307], ["Ga", 0.8211, 0.8313, 0.389], ["O", 0.8812, 0.3026, 0.2643], ["O", 0.565, 0.3332, 0.9466], ["O", 0.3428, 0.7275, 0.952], ["O", 0.9564, 0.7895, 0.3221], ["O", 0.4116, 0.6435, 0.1672], ["O", 0.9409, 0.0633, 0.2806], ["O", 0.791, 0.7441, 0.053], ["Ga", 0.2306, 0.2778, 0.2582], ["Nd", 0.7339, 0.0358, 0.7787], ["Ga", 0.2705, 0.0662, 0.8265], ["Nd", 0.3998, 0.2701, 0.0324], ["O", 0.0772, 0.549, 0.2765], ["O", 0.9367, 0.7313, 0.6259], ["O", 0.8589, 0.3125, 0.7336], ["O", 0.2065, 0.2992, 0.1078], ["O", 0.2941, 0.9844, 0.4203], ["O", 0.6963, 0.5098, 0.8312], ["O", 0.9125, 0.1869, 0.4875], ["O", 0.4802, 0.8641, 0.7893], ["O", 0.2231, 0.7774, 0.7374], ["Ga", 0.0737, 0.3345, 0.0421], ["Ga", 0.4077, 0.603, 0.0172], ["Ga", 0.434, 0.7979, 0.1892], ["Nd", 0.993, 0.6283, 0.4519], ["O", 0.8945, 0.969, 0.0457], ["O", 0.3089, 0.2174, 0.8593], ["O", 0.6023, 0.5248, 0.3625], ["O", 0.3397, 0.9219, 0.1887], ["O", 0.0783, 0.9825, 0.5308], ["O", 0.6647, 0.7112, 0.6742], ["Ga", 0.6398, 0.4657, 0.9699], ["Ga", 0.3633, 0.7584, 0.8005], ["O", 0.796, 0.5074, 0.6006], ["O", 0.1308, 0.2289, 0.6827], ["Ga", 0.4197, 0.0566, 0.212], ["Nd", 0.786, 0.2665, 0.0773], ["Nd", 0.4513, 0.3855, 0.4067], ["Nd", 0.7032, 0.9584, 0.1133], ["O", 0.8417, 0.558, 0.2668], ["O", 0.0296, 0.7721, 0.9639], ["O", 0.6307, 0.2564, 0.4534], ["O", 0.8195, 0.9554, 0.4875]]}, "structure_after_r2scan": {"lattice_angstrom": [[12.177, -0.262, 0.084], [-0.262, 10.892, 0.001], [0.084, 0.001, 11.906]], "sites_fractional": [["O", 0.4977, 0.115, 0.097], ["Ga", 0.4903, 0.9856, 0.9944], ["Nd", 0.7522, 0.4451, 0.4227], ["Nd", 0.9733, 0.6783, 0.1504], ["Ga", 0.0074, 0.0558, 0.1367], ["Ga", 0.7371, 0.4011, 0.7293], ["O", 0.1372, 0.0119, 0.8541], ["O", 0.4621, 0.8605, 0.5495], ["O", 0.1521, 0.028, 0.1518], ["O", 0.3496, 0.0231, 0.9507], ["O", 0.1473, 0.7642, 0.174], ["O", 0.1876, 0.7187, 0.434], ["Nd", 0.5653, 0.692, 0.4859], ["Nd", 0.4482, 0.419, 0.7627], ["O", 0.7769, 0.6726, 0.4603], ["Nd", 0.2322, 0.1459, 0.5438], ["Ga", 0.8, 0.674, 0.6188], ["Nd", 0.6725, 0.6217, 0.1731], ["Ga", 0.9508, 0.4415, 0.2659], ["Ga", 0.9795, 0.1911, 0.3593], ["O", 0.3261, 0.0375, 0.6818], ["O", 0.5825, 0.0751, 0.6465], ["O", 0.6166, 0.9817, 0.9134], ["O", 0.9982, 0.1988, 0.0551], ["O", 0.6069, 0.3483, 0.6625], ["Ga", 0.8973, 0.8101, 0.9448], ["Nd", 0.6181, 0.7394, 0.8437], ["O", 0.5103, 0.0263, 0.3429], ["O", 0.3544, 0.4581, 0.9537], ["Nd", 0.6978, 0.0663, 0.3608], ["O", 0.9684, 0.447, 0.1], ["O", 0.546, 0.8515, 0.0841], ["Nd", 0.2467, 0.6218, 0.2766], ["O", 0.6895, 0.4275, 0.0913], ["O", 0.8126, 0.1266, 0.9437], ["Nd", 0.2669, 0.6048, 0.5889], ["O", 0.0914, 0.5254, 0.5963], ["Ga", 0.4102, 0.9156, 0.416], ["Nd", 0.0694, 0.8501, 0.7236], ["O", 0.2816, 0.4328, 0.353], ["O", 0.4375, 0.7678, 0.3437], ["O", 0.7361, 0.1109, 0.1857], ["O", 0.5605, 0.6033, 0.9961], ["Nd", 0.9731, 0.3588, 0.6106], ["Ga", 0.1909, 0.3379, 0.7857], ["O", 0.7884, 0.8607, 0.8582], ["O", 0.1315, 0.2188, 0.3741], ["O", 0.7115, 0.8417, 0.2759], ["O", 0.9404, 0.434, 0.4326], ["Ga", 0.9335, 0.0191, 0.5558], ["Nd", 0.9905, 0.1536, 0.8544], ["O", 0.4144, 0.2478, 0.5404], ["O", 0.4412, 0.5411, 0.5256], ["O", 0.3659, 0.2296, 0.2494], ["Nd", 0.1983, 0.8839, 0.0222], ["Ga", 0.4618, 0.9658, 0.6689], ["O", 0.2762, 0.4347, 0.6985], ["Ga", 0.5592, 0.2199, 0.5723], ["Nd", 0.1313, 0.9194, 0.3278], ["O", 0.0834, 0.3512, 0.8929], ["O", 0.9196, 0.0196, 0.7119], ["O", 0.4503, 0.6253, 0.7736], ["Ga", 0.8217, 0.8157, 0.3757], ["O", 0.8894, 0.2832, 0.2715], ["O", 0.532, 0.3197, 0.9175], ["O", 0.3313, 0.7399, 0.9596], ["O", 0.9602, 0.786, 0.3236], ["O", 0.4043, 0.6366, 0.1597], ["O", 0.9675, 0.0429, 0.2874], ["O", 0.8061, 0.724, 0.0535], ["Ga", 0.2279, 0.297, 0.274], ["Nd", 0.7367, 0.0604, 0.7801], ["Ga", 0.2788, 0.0728, 0.8236], ["Nd", 0.3752, 0.2646, 0.0256], ["O", 0.0681, 0.5508, 0.2783], ["O", 0.9374, 0.7405, 0.6286], ["O", 0.835, 0.2775, 0.7461], ["O", 0.2044, 0.3402, 0.1272], ["O", 0.2873, 0.0015, 0.4184], ["O", 0.6935, 0.5117, 0.8344], ["O", 0.9201, 0.18, 0.5016], ["O", 0.4683, 0.8702, 0.7933], ["O", 0.2368, 0.7587, 0.7201], ["Ga", 0.0786, 0.3522, 0.0481], ["Ga", 0.4041, 0.6025, 0.0074], ["Ga", 0.4434, 0.801, 0.1898], ["Nd", 0.0091, 0.6355, 0.4627], ["O", 0.9342, 0.9298, 0.0607], ["O", 0.299, 0.2395, 0.8447], ["O", 0.5997, 0.5334, 0.3453], ["O", 0.3449, 0.9251, 0.1876], ["O", 0.0776, 0.9769, 0.5341], ["O", 0.6657, 0.7218, 0.659], ["Ga", 0.6194, 0.4498, 0.9603], ["Ga", 0.3575, 0.7486, 0.8067], ["O", 0.8097, 0.4976, 0.617], ["O", 0.1082, 0.2332, 0.6888], ["Ga", 0.4202, 0.0742, 0.2267], ["Nd", 0.81, 0.2717, 0.0876], ["Nd", 0.4567, 0.387, 0.3948], ["Nd", 0.7332, 0.9482, 0.0703], ["O", 0.8308, 0.5478, 0.258], ["O", 0.0359, 0.7701, 0.9125], ["O", 0.6368, 0.2576, 0.4378], ["O", 0.8144, 0.9466, 0.4774]]}, "run_times": ["r²SCAN and HSE06 on the channel's crystal in our DFT code (8 atoms): 279 s on 16 vCPUs (AMD EPYC).", "melt, quench and vibrations of the glass with PET-MAD, 6 runs (105 atoms): 993 to 2,172 s each on 4 vCPUs (AMD EPYC, Intel Xeon).", "r²SCAN relaxation of the glass in our DFT code, 6 runs (105 atoms): 308 to 794 s each on 16 vCPUs (AMD EPYC, Intel Xeon).", "levels of the glass in our DFT code, once with HSE06 and twice with dielectric-dependent PBE0, 6 runs (105 atoms): 303 to 572 s each on 16 vCPUs (AMD EPYC, Intel Xeon).", "melt and quench of the insulator on the channel with PET-MAD, 10 runs (245 atoms): 1,145 to 1,378 s each on 16 vCPUs (AMD EPYC).", "r²SCAN relaxation of the stack in our DFT code, 10 runs (245 atoms): 418 to 848 s each on 16 vCPUs (AMD EPYC, Intel Xeon)."]}